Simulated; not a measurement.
{"material": "amorphous In₁₆As₇Se₇₇", "nominal_atomic_percent": {"As": 7.0, "In": 16.0, "Se": 77.0}, "how_its_cells_were_made": "A learned potential (a NEP) cooled 6 melts of about 100 atoms (starting temperature 1200 K) at 0.7 K/ps, under 0.3 GPa, and another, PET-MAD, annealed them. VASP, in r²SCAN+rVV10 without spin, then relaxed each glass's atoms and volume at 0 K. The melts were cooled under a load, which was chosen to bring six trial glasses near their measured densities. So fast a quench leaves more disorder than a real glass has, and the composition may really crystallise or unmix.", "cells": 6, "density": {"method": "The volume that VASP's r²SCAN+rVV10 gave after the learned potential's quench.", "known_error": "It was about 4% under the measured density in 32 chalcogenide glasses and films.", "g_per_cm3": 4.88}, "thermal_conductivity": {"method": "Calculated by the harmonic theory of Allen and Feldman, in r²SCAN+rVV10 without spin, by our plane-wave PAW DFT code. That relaxed each cell's atoms again at its volume, to 0.003 eV/Å, and found its force constants by perturbation theory, at 300 eV and Γ. They were interpolated to 4×4×4 wavevectors, with the long-ranged forces of the Born charges. Those forces are left out in cells 1, 2, 4, 5 and 6, where the filled and empty levels at that k-point, which may be a defect's, lie within 0.5 eV, and the levels there are smeared by 0.05 eV. A mode's diffusivity sums its couplings to the others by the heat flux, and we gave that sum's delta function a Gaussian's standard deviation of 0.35 to 0.39 meV, which is four spacings of the lower half of the modes. The modes have Bose–Einstein statistics, and the structure is frozen at every temperature. Anharmonicity, the long free paths of sound waves, any electrons' heat and a film's interfaces are left out.", "known_error": "It usually reads low, and it failed its check on changes. For about 35 chalcogenide glasses and films at room temperature, it gave a median of about 0.75 of the measured value, and 0.6 to 1.15 for eight in ten. Most bulk selenides read about 0.7, as did Ge₂Sb₂Te₅, the best-measured film, while one laboratory's films and two Te-rich glasses mostly read high. It followed the changes among bulk Ge–Ga–Se glasses, but among like tellurides it did worse than assuming none. Other temperatures are unchecked, and many such glasses soften or crystallise below 600 K.", "numerical_tests": "In tests on about ten chalcogenide cells, another k-point moved the value at 300 K by up to 4%, and the recommended 500 eV by about 1% at most. Leaving out the Born charges' forces lowered it by 2 to 6%. VASP's force constants, with our own sum, gave 7% more in one cell. Twice the atoms moved GeSe₂'s by −1 ± 3%.", "at_300_k_w_per_m_k": 0.153, "its_standard_error_over_the_cells": 0.002, "by_cell_at_300_k_w_per_m_k": {"1": 0.164, "2": 0.151, "3": 0.146, "4": 0.149, "5": 0.153, "6": 0.152}, "thermal_diffusivity_at_300_k_mm2_per_s": 0.11, "by_temperature_w_per_m_k": {"100 K": 0.139, "150 K": 0.147, "200 K": 0.15, "250 K": 0.152, "300 K": 0.153, "400 K": 0.153, "500 K": 0.154, "600 K": 0.154}}, "minimum_thermal_conductivity": {"method": "Cahill and Pohl's formula, for comparison, with the speeds of sound from Voigt's averages of VASP's r²SCAN+rVV10 elastic constants. For those a learned potential proposed how the ions follow a strain.", "known_error": "It reads high. For about 35 chalcogenides, the value at 300 K was a median 1.3 times the measured one, and 1.1 to 2.1 for eight in ten. Such cells' Young's moduli average about 14% under the measured ones, so the speeds are probably a little low.", "longitudinal_and_transverse_speeds_km_per_s": [2.38, 1.29], "at_300_k_w_per_m_k": 0.29, "at_high_temperature_w_per_m_k": 0.29}, "thermodynamics": {"method": "Our harmonic sums over the same r²SCAN+rVV10 modes of our DFT code, at constant volume.", "known_error": "They weren't checked against measurements. They leave out anharmonicity, expansion, the glass transition and the configurational entropy.", "heat_capacity_j_per_g_k": {"100 K": 0.218, "150 K": 0.253, "200 K": 0.27, "250 K": 0.278, "300 K": 0.283, "400 K": 0.289, "500 K": 0.291, "600 K": 0.292}, "vibrational_entropy_at_300_k_j_per_k_and_mole_of_atoms": 43.2, "zero_point_energy_mev_per_atom": 23.9}, "vibrations": {"method": "Our sums over the same harmonic r²SCAN+rVV10 modes and Allen–Feldman diffusivities of our DFT code, with the cells pooled. A participation ratio is 1 where all atoms share a mode's energy equally.", "known_error": "They weren't checked against measurements. In four cells of various glasses, VASP's wavenumbers agreed within about 5 cm⁻¹ (root mean square). So small a cell describes the lowest band poorly, and overstates a localised mode's participation ratio.", "columns": ["per cent of the modes", "their mean diffusivity in mm²/s", "per cent of the conductivity at 300 K", "their mean participation ratio at Γ", "per cent of the infrared intensity at Γ, by the Born charges of cell 3"], "by_wavenumber_per_cm": {"0 to 20": [2.3, 0.492, 10.6, 0.33, 0.4], "20 to 40": [9.1, 0.271, 23.3, 0.46, 1.6], "40 to 60": [12.6, 0.194, 23.1, 0.46, 2.9], "60 to 80": [11.4, 0.144, 15.4, 0.45, 3.8], "80 to 100": [9.9, 0.112, 10.4, 0.41, 5.9], "100 to 120": [8.1, 0.078, 5.8, 0.32, 4.2], "120 to 140": [5.6, 0.048, 2.4, 0.23, 5.1], "140 to 160": [5.5, 0.037, 1.9, 0.18, 9.2], "160 to 180": [6.1, 0.039, 2.1, 0.18, 12.3], "180 to 200": [5.8, 0.032, 1.6, 0.16, 19.1], "200 to 220": [6.2, 0.027, 1.4, 0.16, 16.6], "220 to 240": [5.6, 0.017, 0.8, 0.12, 9.8], "240 to 260": [6.0, 0.015, 0.8, 0.1, 5.4], "260 to 280": [4.9, 0.007, 0.3, 0.06, 1.9], "280 to 300": [0.8, 0.002, 0.0, 0.03, 1.7]}}, "run_times": ["r²SCAN+rVV10 relaxation, perturbation theory and Allen–Feldman sums in our DFT code, 5 runs (97 to 103 atoms): 902 to 1,239 s each on 16 vCPUs (AMD EPYC).", "r²SCAN+rVV10 relaxation, perturbation theory with a field and Allen–Feldman sums in our DFT code (97 atoms): 1,165 s on 16 vCPUs (AMD EPYC)."]}